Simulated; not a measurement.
{"formula": "MgHgS2", "space_group": "Pmc2_1", "property": "relaxed structure and formation energy", "method": {"name": "r²SCAN", "program": "dft", "known_error": "On compounds other than oxides and halides in our tests, it missed measured formation enthalpies by 0.06 eV per atom and volumes by 1.6% on average. Its competing phases and elements may have used any of our builds. Put on one zero, their energies agreed within 0.13 meV per atom in nine of ten, but about one magnetic run in fifty ended in another state."}, "notes": ["A learned potential took the relaxation's first steps, and DFT finished it. No distortion of lower symmetry was looked for, except any that an order of spins or orbitals brings, so the crystal may be unstable against one.", "The values with spin–orbit coupling rest on a further run, with no atom moved. All the others leave it out.", "The hull is built from a list of measured and predicted phases of these elements, in the same method. Most of those were relaxed by a learned potential and then loosely by DFT, which in a few left the potential's cell as it was.", "A label such as S1 counts that element's sites, in the structure's order.", "The formation energy is relative to hcp Mg, solid Hg and orthorhombic S₈.", "The gap in r²SCAN is typically 20 to 30% too narrow, by our tests."], "structure": {"cell": {"a": 4.113, "b": 7.057, "c": 6.689}, "sites": [["Mg", "2a", 0, 0.1691, 0], ["Hg", "2b", 0.5, 0.3271, 0.4958], ["S", "2a", 0, 0.1538, 0.6341], ["S", "2b", 0.5, 0.3259, 0.1121]], "relaxed_in": "r²SCAN", "before_relaxation": {"source": "a calculated one from the Alexandria database", "space_group": "Pmc2_1", "cell": {"a": 4.151, "b": 7.117, "c": 6.743}, "sites": [["Mg", "2a", 0, 0.1697, 0], ["Hg", "2b", 0.5, 0.3264, 0.4958], ["S", "2a", 0, 0.1526, 0.6344], ["S", "2b", 0.5, 0.3254, 0.1112]]}}, "values": {"formation_energy_eV_per_atom": -0.923, "energy_above_hull_meV_per_atom": 35, "cohesive_energy_eV_per_atom": 2.94, "band_gap_eV": 1.63, "gap_is_direct": true, "least_direct_gap_eV": 1.63, "density_g_per_cm3": 4.94, "volume_Å3_per_atom": 24.27, "magnetic_order": "none", "formation_energy_with_spin_orbit_eV_per_atom": -0.93, "band_gap_with_spin_orbit_eV": 1.62, "least_direct_gap_with_spin_orbit_eV": 1.62, "dimensions_of_bonding": 3, "is_polar": true, "nearest_neighbours_Å": {"Mg–S": 2.45, "Hg–S": 2.57}, "neighbours": {"Mg": "4 S at 2.45 Å [MgS₄ tetrahedron, angles 108 to 114°]", "Hg": "4 S at 2.57 Å [HgS₄ tetrahedron]", "S1": "2 Mg at 2.45 Å and 2 Hg at 2.57 Å", "S2": "2 Mg at 2.45 Å and 2 Hg at 2.57 Å"}, "lowest_mixture_of_other_formulas": [{"formula": "HgS", "space_group": "P3_221", "share_of_atoms": 0.5, "formation_energy_eV_per_atom": -0.24, "structure_is_from": "the Materials Project"}, {"formula": "MgS", "space_group": "Fm-3m", "share_of_atoms": 0.5, "formation_energy_eV_per_atom": -1.677, "structure_is_from": "the Materials Project"}], "energy_above_that_mixture_meV_per_atom": 35}, "notes_on_the_results": {"notes": ["Through its 4 S, Mg shares corners with 4 Mg (Mg–S–Mg 114°) and 8 Hg. Through its 4 S, Hg shares corners with 8 Mg and 4 Hg (Hg–S–Hg 107°).", "Another structure of this formula, one from Alexandria in space group Pna2_1, is level with the crystal, and has nearly the same volume.", "No moments survive from a start with parallel spins.", "The band gap is direct, at Γ."]}, "run_times": {"relaxation_and_ground_state": ["The learned potential PET-MAD, first guess at the structure, which DFT may not use (8 atoms): 13 s on 4 vCPUs (AMD EPYC).", "r²SCAN single point, 3 runs (8 atoms): from 6 s (45 k-points) to 10 s (192 k-points) on 4 vCPUs (AMD EPYC), summing to 24 s.", "r²SCAN relaxation (8 atoms, 54 k-points, 4 steps): 13 s on 4 vCPUs (AMD EPYC).", "r²SCAN single point with band energies, 2 runs (8 atoms, 54 k-points): 9 s (bands at 4 k-points) and 19 s (bands at 78 k-points) on 4 vCPUs (AMD EPYC).", "r²SCAN+SOC single point with band energies (8 atoms, 45 k-points, bands at 11 k-points): 13 s on 4 vCPUs (AMD EPYC).", "Together these used 6.1 vCPU-minutes."]}}